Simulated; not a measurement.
{"formula": "K3Li2IO6", "space_group": "C2/m", "property": "Bader charges", "method": {"name": "r²SCAN, with Bader's analysis of the density", "program": "our DFT code", "known_error": "In our tests on over 100 crystals, our DFT code's and VASP's mean charges of an element differed by 0.01 e in the median, and by about 0.3 e at most, in perchlorates, where our DFT code's match a calculation with all the electrons."}, "notes": ["A Bader charge is not an oxidation state: in a salt it's usually smaller, and in an alloy it also counts how the atoms share the space.", "Our own script averages the atoms' charges, and gives any maximum of the density on a bond between two like atoms of a non-metal or metalloid to those atoms.", "The values leave out spin–orbit coupling.", "The remaining notes are on the crystal's structure and ground state.", "The gap in r²SCAN is typically 20 to 30% too narrow, by our tests."], "structure": {"cell": {"a": 6.253, "b": 11.517, "c": 5.273, "beta": 103.14}, "sites": [["K", "2a", 0, 0, 0], ["K", "4h", 0, 0.1787, 0.5], ["Li", "4g", 0, 0.3984, 0], ["I", "2d", 0, 0.5, 0.5], ["O", "4i", 0.3018, 0, 0.725], ["O", "8j", 0.1597, 0.3829, 0.7171]], "relaxed_in": "r²SCAN", "starting_structure": "a calculated one, made by putting other elements into a structure from the Materials Project or the Crystallography Open Database and relaxing it with the learned potential PET-OMat"}, "values": {"mean_charges_e": {"K": 0.85, "Li": 0.89, "I": 3.56, "O": -1.31}, "mean_basin_volumes_Å3": {"K": 19.5, "Li": 3.6, "I": 8.6, "O": 17.4}}, "ground_state": {"method": "r²SCAN", "program": "our DFT code", "energy_above_hull_meV_per_atom": 22, "magnetic_order": "none"}, "notes_on_the_results": {"notes": ["The basins leave out 4% of the cell, where the density is under 0.001 electrons per bohr³."]}, "run_times": {"this_property": ["Our DFT code, r²SCAN single point with Bader charges (12 atoms, 252 k-points): 17 s on 4 vCPUs (AMD EPYC)."]}}